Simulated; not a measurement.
{"formula": "MgNi3B2", "space_group": "P6_422", "property": "vacancy", "of": {"defect": "Ni vacancy", "site": ["Ni", "3d", 0.5, 0, 0.5], "charge": 0}, "method": {"name": "r²SCAN supercell, relaxed in a fixed cell", "program": "dft", "known_error": "In 25 pure metals the vacancy's energy was 0.3 eV from the measured one on average and up to 1.1 eV off; no alloy or metallic compound was checked, and of magnetic compounds only two oxides, whose O vacancies were 0.3 and 0.9 eV too high."}, "notes": ["It is in a supercell of 72 atoms that repeats every 9.7 Å.", "In the compound the chemical potential of Ni is at most its element's, and wherever it is lower, the vacancy costs less by as much.", "An element's sites are numbered in the order in which the structure lists them."], "values": {"formation_energy_with_its_atom_put_in_its_element_eV": 2.14, "the_same_with_no_atom_moved_eV": 2.35, "element_as": "ferromagnetic fcc Ni (space group Fm-3m)", "change_of_net_moment_muB": 0.0}, "structure": {"cell": {"a": 4.843, "c": 8.693}, "sites": [["Mg", "3a", 0, 0, 0], ["Ni", "3d", 0.5, 0, 0.5], ["Ni", "6f", 0.5, 0, 0.2076], ["B", "6i", 0.3868, 0.7736, 0]], "relaxed_in": "r²SCAN", "starting_structure": "a calculated one from the Materials Project"}, "ground_state": {"method": "r²SCAN", "program": "dft", "energy_above_hull_meV_per_atom": 0, "magnetic_order": "none"}, "notes_on_the_results": {"notes": ["Of the sites that DFT relaxed, the cheapest is Ni1.", "Relaxing moves the nearest atoms: 4 B by 0.08 Å outwards; 6 Ni by 0.06 Å inwards on average.", "A learned potential (PET-OMat) gave DFT its first guesses, and found no other low minimum by pushing the atoms around this vacancy. Also relaxed: Ni2, 0.23 eV higher (its largest move is Mg's 0.12 Å). That comparison is only on the relaxation's coarser k-points."]}, "run_times": {"this_property": ["The learned potential PET-OMat, relaxations of a supercell with a vacancy (71 atoms, 2 defect positions): 27 s on 16 vCPUs (Intel Xeon).", "r²SCAN relaxation in a fixed cell, 3 runs (3×3×3 k-mesh): from 41 s (71 atoms, 4 steps) to 46 s (72 atoms, 5 steps) on 16 vCPUs (AMD EPYC), summing to 2.2 min.", "r²SCAN single point, 8 runs: from 29 s (71 atoms, 3×3×3 k-mesh) to 1.9 min (71 atoms, 192 k-points) on 16 vCPUs (AMD EPYC), summing to 8.1 min.", "r²SCAN single point (18 atoms, 108 k-points): 14 s on 4 vCPUs (AMD EPYC).", "Together these used 2.9 vCPU-hours.", "Its runs, timed or not, include those on the perfect crystal, but not any shared ones behind its element's energy."]}}